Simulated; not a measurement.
{"formula": "Ca4Ag3In", "space_group": "Pmm2", "property": "orbital make-up of the electronic states", "method": {"name": "r²SCAN, with Löwdin's projections of the states", "program": "our DFT code", "known_error": "In our tests on 61 crystals, our DFT code and VASP agreed within 0.05 eV on a centre and 1 point on a share nine times in ten, but another choice of orbitals often changes a share by 10 to 60% of itself, and typically moves a centre by 0.1 eV, or by 0.3 for an early metal's d and 0.7 for a metal's p."}, "notes": ["Our DFT code projects the states on free atoms' orbitals, made orthogonal by Löwdin's method, and our own script averages over energy, so counts and shares are approximate.", "A shell's centre is the mean energy of the middle 80% of its filled states, over all its element's atoms, and its marks are the means around their 10% and 90% points. Its count includes its share of the bonds, so a formally empty shell has one too.", "Energies are from the Fermi level, and states are counted down to −12 eV, or −17 for In 5s and In 5p. A shell may have gaps between its marks, so its centre is a mean and needn't be a level. Weight in a distant band can pull a mark far out, and the centre too.", "Densities of states are of both spins, and are converged to about 5%, except beside narrow peaks and in dips. Those at the Fermi level are averaged over about 0.1 eV, so beside a steep edge they take in its tail.", "The rest of the states lies in shells that aren't named, such as most elements' outer s, or in no orbital, as between the atoms. Most metals' empty p shells aren't projected on, so their neighbours' counts and shares take in part of that weight.", "The empty d shell of Ca is projected on for the shares, and not for the counts.", "The d shell of Ca is wide enough to take in part of the neighbours' states, so its weight at the Fermi level can be too high.", "These states are calculated without spin–orbit coupling, which would split In 5p."], "caution": "The crystal's structure or ground state is in some doubt; see the notes after the results.", "structure": {"cell": {"a": 4.058, "b": 4.768, "c": 11.445}, "sites": [["Ca", "1a", 0, 0, 0], ["Ca", "1b", 0, 0.5, 0.2974], ["Ca", "1c", 0.5, 0, 0.5058], ["Ca", "1d", 0.5, 0.5, 0.7839], ["Ag", "1a", 0, 0, 0.7158], ["Ag", "1b", 0, 0.5, 0.5753], ["Ag", "1c", 0.5, 0, 0.2196], ["In", "1d", 0.5, 0.5, 0.0739]], "relaxed_in": "r²SCAN", "starting_structure": "a calculated one from the Alexandria database"}, "values": {"filled_shells": {"Ag 4d": {"electrons_per_atom": 9.9, "centre_eV": -5.06, "lower_mark_eV": -5.7, "upper_mark_eV": -4.5}, "In 5s": {"electrons_per_atom": 1.7, "centre_eV": -5.37, "lower_mark_eV": -6.8, "upper_mark_eV": -1.9}, "In 5p": {"electrons_per_atom": 3.2, "centre_eV": -1.49, "lower_mark_eV": -4.0, "upper_mark_eV": -0.2}}, "states_at_the_fermi_level_per_eV_per_atom": 0.66, "mean_states_per_eV_per_atom_in_ranges_from_the_fermi_level": {"−1.5 to 0 eV": 0.45, "−0.3 to 0 eV": 0.56, "0 to 0.3 eV": 0.66, "0 to 1.5 eV": 0.69}, "shares_at_the_fermi_level_percent": {"Ca 3d": 42, "In 5p": 23, "Ag 4d": 2, "In 5s": 1, "the rest": 33}, "states_at_the_fermi_level_per_eV_per_atom_of_its_element": {"Ca 3d": 0.56, "Ag 4d": 0.03, "In 5s": 0.027, "In 5p": 1.22}}, "ground_state": {"method": "r²SCAN", "program": "our DFT code", "energy_above_hull_meV_per_atom": 28, "magnetic_order": "none"}, "notes_on_the_results": {"notes": ["Within 1.5 eV of the Fermi level the density of states, per eV and atom and averaged over about 0.1 eV, is highest (0.90) at the upper end of that range. Within 1.5 eV of the Fermi level it is lowest (0.24) at the lower end of that range.", "The remaining notes are on the crystal's structure and ground state.", "Another structure of this formula, one from Alexandria in space group R-3m, lies 10 meV per atom below the crystal."]}, "run_times": {"this_property": ["Our DFT code, r²SCAN single point with density of states, 2 runs (8 atoms, 216 k-points, 1,344-point k-mesh for the density of states): 54 to 65 s each on 16 vCPUs.", "Of these, the runs added for the analysis of the shells (methods run: r²SCAN) used 17 vCPU-minutes.", "Of these, the runs added for the analysis of the Fermi level (methods run: r²SCAN) used 14 vCPU-minutes.", "A calculation may also rest on runs that weren't added for it."]}}